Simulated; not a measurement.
{"material": "amorphous Si₉₀N₁₀ at 2.528 g/cm³", "family": "covalent amorphous films", "design": {"base": "Si", "second": "N", "second_percent": 10, "third": null, "third_percent": 0, "fourth": null, "fourth_percent": 0, "packing": 105}, "nominal_atomic_percent": {"N": 10.0, "Si": 90.0}, "method": "One cell of this glass, which learned potentials quenched from the melt and DFT then relaxed. One cell's values scatter about the glass's. Springs hindered gas molecules from forming while it was hot, and where there is Si they also hinder any O from bonding to C or H. The density is an input. So fast a quench leaves far more dangling bonds than a real film has, and the composition may really crystallise or unmix. VASP then calculated the cells in r²SCAN+rVV10 at one k-point, without spin. A cell counts as relaxed if no force is over 0.15 eV/Å. A learned potential proposes how the ions follow a strain or a field, and directions in which it slides are pinned. That can leave one cell's modulus a fifth too high. The moduli are Voigt's averages, an upper bound. Neighbours are counted within 0.4 Å of the sum of their covalent radii but not across four-membered rings, and their means are over the atoms other than hydrogen. The mean bond length averages each kind of bond's median, and leaves out bonds to hydrogen. The formation energy is from the elements' crystals and molecules, whose runs had their own cutoff and k-meshes, with no correction. The electrons' responses are plain r²SCAN's. The spectrum is of independent electrons on a finer mesh, with the empty bands raised by HSE06's shift. The index is at 633 nm, from ε∞ in a finite field, with that spectrum's dispersion. A defect's absorption can pull a cell's index below √ε∞.", "check_against_measurements": {"summary": "Against measurements on deposited films, at their measured densities, this method's mean error, and its root-mean-square error in a change, were: Young's modulus 15% high and 31% (9 cases, and 4 with no value); index 31% high and 76% (10 cases, and 7 with no value); dielectric constant κ 4% low and 23% (13 cases, and 1 with no value). Over amorphous materials of all sorts, they were 1% high and 2% for 50 bond lengths, and 1% high and 13% for 53 coordination numbers. The index did no better than predicting no change. No formation energy or thermal conductivity was compared.", "properties": {"Young's modulus": {"bar": "missed, with an error in a change of 31%, against a bar of 22% and 143% for predicting no change", "least_change_taken_as_resolved": "37%"}, "dielectric constant κ": {"bar": "missed, with an error in a change of 23%, against a bar of 15% and 40% for predicting no change", "least_change_taken_as_resolved": "27%"}, "mean bond length": {"bar": "missed, with an error in a change of 2.7% among films, against a bar of 2% and 22% for predicting no change", "least_change_taken_as_resolved": "4%"}, "mean coordination number": {"bar": "missed, with an error in a change of 13% (15% among films), against a bar of 10% and 69% for predicting no change", "least_change_taken_as_resolved": "17%"}}, "failed": {"refractive index": "an error in a change of 76%, against a bar of 3.5% and 18% for predicting no change"}}, "atoms_in_the_cell": {"N": 10, "Si": 90}, "density_g_per_cm3": 2.528, "youngs_modulus_gpa": 125.39, "mean_coordination": 3.94, "mean_bond_length_angstrom": 2.238, "formation_energy_ev_per_atom": 0.092, "pressure_gpa": 4.959, "bulk_modulus_gpa": 100.034, "shear_modulus_gpa": 48.56, "failures": [], "structure_from_the_learned_potential": {"cubic_cell_side_angstrom": 12.056, "positions_angstrom": {"N": [[5.129, 4.932, 11.474], [6.54, 4.701, 1.86], [10.727, 8.285, 6.015], [4.378, 9.117, 5.533], [10.692, 7.699, 8.805], [0.794, 7.127, 7.845], [4.119, 3.211, 1.391], [8.473, 11.81, 3.307], [2.335, 10.512, 7.226], [5.552, 8.798, 3.055]], "Si": [[5.965, 2.002, 11.108], [1.882, 4.566, 10.585], [8.753, 10.076, 7.979], [7.022, 11.975, 2.305], [0.605, 10.467, 7.592], [5.181, 8.251, 1.462], [7.833, 3.753, 1.173], [2.753, 9.203, 6.115], [9.783, 3.254, 5.329], [9.919, 5.097, 6.665], [2.012, 9.54, 3.887], [0.496, 8.216, 2.663], [1.647, 7.463, 0.773], [9.887, 1.158, 0.584], [7.551, 7.698, 10.438], [3.122, 0.022, 7.483], [5.781, 8.88, 9.671], [3.969, 1.918, 0.233], [1.079, 11.71, 0.939], [5.386, 4.764, 5.008], [0.146, 1.728, 0.559], [11.876, 6.479, 9.157], [8.952, 4.433, 11.325], [0.383, 6.165, 11.377], [7.534, 1.575, 0.708], [10.399, 1.055, 9.455], [3.508, 5.242, 3.709], [8.888, 10.135, 3.607], [9.176, 3.376, 3.102], [6.312, 0.445, 9.554], [9.688, 0.943, 2.899], [1.954, 2.345, 11.213], [7.333, 10.401, 0.607], [7.065, 8.666, 3.911], [9.574, 3.177, 9.51], [9.578, 8.609, 9.705], [7.163, 4.743, 3.507], [5.796, 4.058, 10.098], [11.648, 8.328, 7.491], [10.667, 9.406, 11.673], [11.084, 4.672, 2.372], [11.602, 0.526, 4.16], [5.011, 4.657, 1.093], [11.292, 11.462, 6.07], [9.83, 9.759, 5.787], [3.627, 6.504, 1.674], [9.712, 0.358, 7.391], [5.272, 12.014, 3.86], [1.916, 1.274, 9.121], [3.226, 1.034, 3.598], [0.643, 3.068, 2.401], [0.632, 10.352, 11.203], [7.583, 5.535, 9.813], [4.889, 2.905, 6.36], [10.474, 5.685, 0.398], [3.36, 12.004, 1.285], [5.755, 10.744, 10.998], [4.381, 9.756, 3.907], [2.431, 8.933, 11.197], [9.22, 7.204, 1.673], [4.035, 3.806, 8.462], [5.448, 11.874, 7.536], [0.246, 11.791, 9.46], [11.25, 4.37, 8.44], [6.471, 9.818, 7.714], [4.082, 10.029, 0.329], [7.345, 8.056, 0.614], [11.947, 2.689, 4.688], [8.39, 6.733, 3.784], [9.291, 11.2, 11.737], [1.517, 3.481, 6.079], [8.506, 11.785, 9.631], [1.753, 5.606, 5.111], [4.02, 6.116, 7.984], [6.209, 1.067, 5.756], [1.447, 3.472, 8.42], [10.286, 6.809, 5.206], [5.969, 8.524, 5.957], [10.473, 9.115, 1.998], [3.715, 5.865, 11.243], [2.975, 1.714, 5.818], [12.007, 6.255, 3.802], [2.213, 7.037, 6.872], [8.297, 1.789, 6.37], [2.999, 3.203, 2.714], [1.389, 11.627, 3.214], [5.926, 6.315, 6.645], [3.842, 7.657, 9.795], [7.808, 5.237, 7.561], [7.535, 2.994, 8.219]]}}, "structure_relaxed_by_dft": {"cubic_cell_side_angstrom": 12.056, "positions_angstrom": {"N": [[5.134, 4.881, 11.453], [6.527, 4.771, 1.871], [10.746, 8.329, 6.016], [4.372, 9.118, 5.555], [10.69, 7.697, 8.817], [0.772, 7.098, 7.84], [4.163, 3.19, 1.409], [8.481, 11.827, 3.308], [2.324, 10.496, 7.235], [5.555, 8.772, 3.097]], "Si": [[5.989, 1.955, 11.09], [1.86, 4.524, 10.555], [8.692, 9.967, 7.979], [7.038, 11.98, 2.273], [0.594, 10.47, 7.613], [5.196, 8.254, 1.487], [7.816, 3.798, 1.187], [2.743, 9.173, 6.135], [9.789, 3.29, 5.311], [9.899, 5.131, 6.68], [2.008, 9.514, 3.894], [0.5, 8.207, 2.655], [1.652, 7.432, 0.771], [9.902, 1.152, 0.573], [7.516, 7.664, 10.474], [3.114, 0.018, 7.444], [5.756, 8.84, 9.682], [3.998, 1.906, 0.227], [1.051, 11.685, 0.971], [5.348, 4.765, 5.009], [0.171, 1.723, 0.609], [11.855, 6.461, 9.159], [8.955, 4.436, 11.328], [0.395, 6.132, 11.379], [7.532, 1.624, 0.727], [10.515, 1.078, 9.62], [3.482, 5.228, 3.705], [8.894, 10.156, 3.641], [9.163, 3.414, 3.093], [6.338, 0.462, 9.473], [9.704, 0.961, 2.903], [1.973, 2.32, 11.222], [7.358, 10.451, 0.519], [7.081, 8.691, 3.953], [9.526, 3.136, 9.538], [9.52, 8.558, 9.704], [7.127, 4.809, 3.529], [5.832, 4.008, 10.073], [11.649, 8.333, 7.509], [10.612, 9.432, 11.653], [11.085, 4.669, 2.329], [11.59, 0.518, 4.216], [5.012, 4.655, 1.077], [11.245, 11.511, 6.158], [9.79, 9.791, 5.852], [3.64, 6.496, 1.656], [9.922, 0.72, 7.469], [5.281, 11.993, 3.826], [1.993, 1.321, 9.107], [3.22, 0.976, 3.542], [0.673, 3.104, 2.418], [0.626, 10.316, 11.231], [7.578, 5.526, 9.821], [4.919, 2.858, 6.318], [10.453, 5.723, 0.382], [3.337, 11.991, 1.245], [5.767, 10.756, 10.936], [4.384, 9.751, 3.927], [2.441, 8.914, 11.212], [9.208, 7.235, 1.681], [4.081, 3.704, 8.446], [5.44, 11.841, 7.484], [0.345, 11.791, 9.507], [11.178, 4.358, 8.47], [6.432, 9.767, 7.739], [4.116, 10.031, 0.298], [7.35, 8.109, 0.632], [11.963, 2.684, 4.694], [8.402, 6.759, 3.802], [9.296, 11.278, 11.547], [1.516, 3.497, 6.095], [8.551, 11.822, 9.376], [1.728, 5.61, 5.101], [3.982, 6.041, 8.008], [6.262, 1.01, 5.714], [1.361, 3.473, 8.421], [10.293, 6.84, 5.231], [5.95, 8.489, 5.983], [10.469, 9.155, 1.993], [3.723, 5.809, 11.202], [2.969, 1.728, 5.778], [11.975, 6.252, 3.797], [2.2, 7.004, 6.886], [8.303, 1.845, 6.388], [3.017, 3.17, 2.712], [1.352, 11.599, 3.248], [5.89, 6.285, 6.667], [3.818, 7.631, 9.804], [7.799, 5.262, 7.573], [7.491, 3.013, 8.23]]}}, "run_times": ["melt and quenches on learned NEPs in LAMMPS, and an anneal on PET-MAD-S 1.6, 6 runs (100 atoms): 2,035 to 5,543 s each on 4 vCPUs (AMD EPYC, Intel Xeon).", "r²SCAN+rVV10 relaxation in VASP, 6 runs (100 atoms): 343 to 865 s each on 16 vCPUs (AMD EPYC, Intel Xeon).", "r²SCAN response to a field in VASP, 2 runs (100 atoms): 2,113 to 2,628 s each on 16 vCPUs (AMD EPYC).", "r²SCAN+rVV10 force constants in VASP, 2 runs (100 atoms): 500 to 930 s each on 16 vCPUs (AMD EPYC, Intel Xeon).", "r²SCAN+rVV10 elastic constants in VASP, 6 runs (100 atoms): 803 to 1,310 s each on 16 vCPUs (AMD EPYC, Intel Xeon).", "HSE06 levels in VASP, 4 runs (100 atoms): 110 to 147 s each on 16 vCPUs (AMD EPYC, Intel Xeon).", "r²SCAN optical spectrum in VASP, 4 runs (100 atoms): 371 to 936 s each on 16 vCPUs (AMD EPYC, Intel Xeon).", "r²SCAN response to a field in VASP, with no result, 2 runs: 62 to 81 s each on 16 vCPUs (AMD EPYC, Intel Xeon)."]}